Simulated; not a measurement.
{"material": "Im-3m Cr(100) on P6₃/mmc InSe(0001)", "family": "metals on semiconductors and insulators", "design": {"substrate": "InSe", "film": "Cr", "fit": 1}, "method": "One abrupt interface between two stoichiometric slabs in vacuum, at 0 K, with the film strained to the substrate. Indices are on the axes of each space group's standard setting. Each crystal was relaxed beforehand in r²SCAN+rVV10 in VASP. The learned potential PET-MAD ranked its faces and endings, and with D3 chose the arrangement, and but for magnetic metals and some other magnets set the film's thinning and inner displacements and each slab's far face, which DFT holds as they are. r²SCAN+rVV10 in our DFT code (PAW, 480 eV, dipole correction) relaxed up to 6 Å on each side of the interface, and the same atoms of each slab alone, for up to three pairs of endings. The values are those of the pair with the highest work of separation less the cost of its two cuts, which is the potential's less what the bare slabs gain in DFT. Band edges are those of the unstrained bulk crystals in HSE06, plus any spin–orbit shift from r²SCAN in VASP, lined up by the atoms' potentials in each slab's middle, and followed to the interface along any field there.", "check_against_measurements": {"summary": "The barriers were compared with published measurements on 249 pairs, whatever face was measured and with a pair's two barriers related by its measured gap, and were 0.45 eV off for electrons and 0.53 for holes (root mean square), with the largest misses on wide gaps. Their differences between two substrates under one metal beat predicting none, though for electrons only narrowly without the gaps of over 5 eV, but those between two metals on one substrate didn't: they were 0.44 eV off against 0.38, though 70% of those measured at 0.2 eV or more had the right sign. The works were compared with those of 62 pairs, mostly from liquid drops on ceramics or glass and then raised by 28% (the median by which the solid metals' calculated surface energies exceed their liquids' measured surface tensions), and were 0.76 J/m² too high on average, most of all on nitrides, SiC and diamond, and their differences were worse than predicting none (1.04 against 0.54 J/m²). The dipole is unchecked. Where two metals' barriers were calculated to differ by 0.65 eV or more, the measured difference was typically a third of that, so a ranking of metals is the calculation's, and may not hold in real contacts. The 25 electron barriers that were calculated at 0.6 eV or less, with 1.5 eV or more for holes, were 0.5 eV too low on average. About a fifth of the library was added after this comparison: most of its magnets, ordered alloys and semimetals, every crystal of over 24 atoms, and those with Pr, Nd or a noble gas. Eleven electron barriers with those metals, seven of them Cr's, were then 0.77 eV off, or 0.43 without Cr on BN, which was 2.2 eV too low. Three more were stopped unfinished.", "properties": {"electron barrier": {"bar": "missed, with an error in a change of substrate of 0.63 eV, against a bar of 0.40 and 1.31 for predicting no change", "least_change_taken_as_resolved": "0.65 eV"}, "hole barrier": {"bar": "missed, with an error in a change of substrate of 0.80 eV, against a bar of 0.40 and 1.71 for predicting no change", "least_change_taken_as_resolved": "0.8 eV"}}, "failed": {"a barrier's change between two metals on one substrate": "an error of 0.44 eV, against a bar of 0.40 and 0.38 for predicting no change", "work of separation": "an error in a change of 1.04 J/m², against a bar of 0.45 and 0.54 for predicting no change"}}, "known_limit": "Against measurements of liquid metals on crystals with a gap, this method's works of separation did worse than predicting no change. They are those of ideal, clean faces, and can be many times the measured ones, above all on diamond, SiC and nitrides.", "warnings": ["r²SCAN makes chromium's moments several times too large, and its real order is a spin-density wave, so these values needn't be real chromium's.", "Chromium's calculated lattice constant is 2.3% over the measured one, so the strains aren't real chromium's.", "Nothing tests whether the two crystals would react, or whether this interface could be grown. Other faces, endings or oxygen contents can give very different values."], "caution": "Some of these results are doubtful; see the notes after them.", "substrate": {"formula": "InSe", "space_group": "P6_3/mmc", "lattice_lengths_A": [4.026, 4.026, 16.911], "face": "(0001)", "cells_in_the_ending": 1, "outer_planes_before_relaxing": "Se, In at 1.3 Å", "hse06_gap_eV": 1.12, "r2scan_rvv10_gap_without_spin_orbit_coupling_eV": 0.81, "spin_orbit_coupling_included": true, "bare_ionisation_energy_eV": 5.69, "bare_electron_affinity_eV": 4.57}, "film": {"formula": "Cr", "space_group": "Im-3m", "lattice_lengths_A": [2.951, 2.951, 2.951], "face": "(100)", "cells_in_the_ending": 1, "outer_planes_before_relaxing": "Cr, Cr at 1.5 Å, Cr at 3.0 Å", "note": "The lattice lengths are the unstrained crystal's, and the bare levels the strained film's.", "bare_work_function_eV": 3.83}, "fit": "5 cells of Cr(100) on 3 of InSe(0001), with [011] along [11-20], in 42.1 Å² and 76 atoms; the film is strained by +0.2% and −3.5% in the plane and +1.8% along its normal", "values": {"electron_barrier_eV": 0.63, "hole_barrier_eV": 0.49, "work_of_separation_J_per_m2": 1.23, "shortest_distance_across_A": 2.49, "interface_dipole_eV": -1.36}, "standard_errors": {}, "definitions": {"electron_barrier_eV": "The substrate's conduction edge less the Fermi level.", "hole_barrier_eV": "The Fermi level less the substrate's valence edge.", "work_of_separation_J_per_m2": "The energy to part the interface into two relaxed slabs, with the film still strained.", "shortest_distance_across_A": "The shortest distance between an atom of the substrate and one of the film.", "interface_dipole_eV": "How far joining raises the film's levels against the substrate's, from where a common vacuum level puts them."}, "search": ["the learned potential PET-MAD, with D3's dispersion, relaxed 32 placings, and has a work of separation of 2.29 J/m² for this one", "InSe ends, before relaxing and in one cell of its face, in Se, In at 1.3 Å", "Cr ends, before relaxing and in one cell of its face, in Cr, Cr at 1.5 Å, Cr at 3.0 Å", "the potential has no spin, and was given V in place of Cr", "in the search, magnetic Cr kept its bulk's structure throughout"], "other_endings": [], "bonding": "shortest distance across 2.49 Å (Cr–Se, the film's atom first); contacts within 1.17 times their covalent radii and 0.7 Å of both atoms' shortest: Cr–Se 28.5 per nm² at 2.49–3.03 Å", "magnetism": ["bulk Cr is antiferromagnetic, with 2.7 µB on Cr, which came lowest from 3 collinear starts in VASP's r²SCAN before it was relaxed, by 293 meV for each magnetic atom; longer and non-collinear orders weren't tried, and the real crystal's may differ", "in our DFT code's spheres, which differ from VASP's, its magnetic atoms nearest the interface have 2.8 to 3.2 µB on Cr, against 3.2 µB on Cr at the bare face; inside the slab they have 2.4 µB on Cr", "Cr's cells are counted as magnetic ones, and its slab's moments needn't cancel", "with spins started as in the bulk, the joined cell has −2.1 µB, and its parts 0.0"], "moments_of_the_structures_atoms_bohr_magnetons": [-0.0, -0.0, 0.0, -0.0, -0.0, -0.0, 0.0, -0.0, -0.0, -0.01, 0.01, -0.08, -0.0, -0.0, -0.0, -0.0, -0.0, 0.0, 0.0, 0.0, 0.03, 0.01, 0.0, -0.06, -0.0, -0.0, -0.0, -0.0, 0.0, 0.0, -0.0, 0.0, -0.01, -0.0, 0.01, -0.07, -3.23, 2.59, -2.41, 2.41, -2.38, 2.37, -2.49, 2.82, -3.23, 2.59, -2.41, 2.41, -2.39, 2.4, -2.59, 2.9, -3.24, 2.59, -2.43, 2.4, -2.4, 2.34, -2.48, 2.91, -3.24, 2.59, -2.41, 2.43, -2.38, 2.42, -2.43, 2.95, -3.24, 2.59, -2.42, 2.42, -2.43, 2.43, -2.7, 3.22], "structure": {"cell_A": [[4.026, 0.0, 0.0], [-2.013, 10.459, 0.0], [0.0, 0.0, 48.0]], "symbols": "Se In In Se Se In In Se Se In In Se Se In In Se Se In In Se Se In In Se Se In In Se Se In In Se Se In In Se Cr Cr Cr Cr Cr Cr Cr Cr Cr Cr Cr Cr Cr Cr Cr Cr Cr Cr Cr Cr Cr Cr Cr Cr Cr Cr Cr Cr Cr Cr Cr Cr Cr Cr Cr Cr Cr Cr Cr Cr", "substrate_atoms": 36, "positions_from_the_learned_potential_A": [[0.01, 2.33, 6.58], [2.02, 1.17, 7.85], [2.01, 1.16, 10.65], [0.0, 2.32, 11.92], [2.01, 1.16, 15.04], [0.0, 2.32, 16.31], [0.0, 2.32, 19.1], [2.01, 1.16, 20.37], [0.0, 2.32, 23.5], [2.01, 1.16, 24.86], [-1.97, 10.25, 27.1], [-0.03, 10.22, 29.47], [2.02, 5.82, 6.58], [0.01, 4.66, 7.85], [0.0, 4.65, 10.65], [2.01, 5.81, 11.92], [0.0, 4.65, 15.04], [2.01, 5.81, 16.31], [2.01, 5.81, 19.1], [0.0, 4.65, 20.37], [2.01, 5.81, 23.5], [-0.0, 4.64, 24.76], [-0.07, 2.83, 27.19], [1.98, 3.74, 29.45], [0.01, 9.3, 6.58], [2.02, 8.14, 7.85], [2.01, 8.13, 10.65], [0.0, 9.3, 11.92], [2.01, 8.13, 15.04], [0.0, 9.3, 16.31], [0.0, 9.3, 19.1], [2.01, 8.13, 20.37], [0.0, 9.3, 23.5], [2.01, 8.18, 24.82], [1.99, 6.01, 26.98], [-0.04, 6.26, 29.46], [1.98, 8.13, 41.42], [-0.03, 8.13, 39.92], [1.98, 8.13, 38.42], [-0.03, 8.13, 36.91], [1.98, 8.13, 35.41], [-0.03, 8.13, 33.91], [1.98, 8.13, 32.41], [-0.03, 8.13, 30.91], [-0.03, 1.86, 41.42], [1.98, 1.86, 39.92], [-0.03, 1.86, 38.42], [1.98, 1.86, 36.91], [-0.03, 1.86, 35.41], [1.98, 1.86, 33.91], [-0.03, 1.86, 32.41], [1.98, 1.86, 30.91], [-0.03, 10.23, 41.42], [1.98, 10.23, 39.92], [-0.03, 10.23, 38.42], [1.98, 10.23, 36.91], [-0.03, 10.23, 35.41], [1.98, 10.23, 33.91], [-0.03, 10.23, 32.41], [1.98, 10.23, 30.91], [-0.03, 6.04, 41.42], [1.98, 6.04, 39.92], [-0.03, 6.04, 38.42], [1.98, 6.04, 36.91], [-0.03, 6.04, 35.41], [1.98, 6.04, 33.91], [-0.03, 6.04, 32.41], [1.98, 6.04, 30.91], [1.98, 3.95, 41.42], [-0.03, 3.95, 39.92], [1.98, 3.95, 38.42], [-0.03, 3.95, 36.91], [1.98, 3.95, 35.41], [-0.03, 3.95, 33.91], [1.98, 3.95, 32.41], [-0.03, 3.95, 30.91]], "relaxed_positions_A": [[0.01, 2.33, 6.58], [2.02, 1.17, 7.85], [2.01, 1.16, 10.65], [0.0, 2.32, 11.92], [2.01, 1.16, 15.04], [0.0, 2.32, 16.31], [0.0, 2.32, 19.1], [2.01, 1.16, 20.37], [0.0, 2.32, 23.5], [2.01, 1.17, 24.85], [-2.0, 10.05, 27.14], [-0.02, 10.21, 29.31], [2.02, 5.82, 6.58], [0.01, 4.66, 7.85], [0.0, 4.65, 10.65], [2.01, 5.81, 11.92], [0.0, 4.65, 15.04], [2.01, 5.81, 16.31], [2.01, 5.81, 19.1], [0.0, 4.65, 20.37], [2.01, 5.81, 23.5], [-0.0, 4.65, 24.84], [-0.04, 2.61, 27.08], [1.98, 3.43, 28.96], [0.01, 9.3, 6.58], [2.02, 8.14, 7.85], [2.01, 8.13, 10.65], [0.0, 9.3, 11.92], [2.01, 8.13, 15.04], [0.0, 9.3, 16.31], [0.0, 9.3, 19.1], [2.01, 8.13, 20.37], [0.0, 9.3, 23.5], [2.01, 8.14, 24.82], [2.02, 5.89, 27.16], [-0.03, 6.39, 29.47], [1.99, 8.26, 41.47], [-0.03, 8.26, 39.97], [1.99, 8.26, 38.47], [-0.03, 8.26, 36.96], [1.99, 8.26, 35.49], [-0.03, 8.26, 34.0], [1.99, 8.28, 32.52], [-0.02, 8.35, 31.02], [-0.03, 1.98, 41.47], [1.99, 1.98, 39.97], [-0.03, 1.98, 38.47], [1.99, 1.98, 36.96], [-0.03, 1.99, 35.48], [1.99, 1.99, 33.98], [-0.03, 1.98, 32.47], [1.98, 1.93, 30.95], [-0.03, 10.35, 41.47], [1.99, 10.35, 39.97], [-0.03, 10.35, 38.47], [1.99, 10.35, 36.96], [-0.03, 10.36, 35.5], [1.99, 10.36, 34.01], [-0.03, 10.37, 32.56], [1.99, 10.36, 31.03], [-0.03, 6.17, 41.47], [1.99, 6.17, 39.97], [-0.03, 6.17, 38.47], [1.99, 6.17, 36.96], [-0.03, 6.17, 35.47], [1.99, 6.17, 33.98], [-0.03, 6.18, 32.5], [1.99, 6.22, 31.02], [1.99, 4.08, 41.47], [-0.03, 4.08, 39.97], [1.99, 4.08, 38.47], [-0.03, 4.08, 36.96], [1.99, 4.08, 35.48], [-0.03, 4.08, 33.96], [1.99, 4.08, 32.48], [-0.03, 4.08, 30.77]], "largest_force_eV_per_A": 0.078}, "notes_on_the_results": {"warnings": ["The joined cell has rearranged, moving an atom of Se in InSe by 3.3 Å, and another search could end elsewhere."]}, "run_times": ["structure search with the learned potential PET-MAD and D3 (76 atoms): 130 s on 16 vCPUs (AMD EPYC).", "r²SCAN+rVV10 potentials and edges of a bulk crystal in our DFT code (8 atoms): 8 s on 16 vCPUs (Intel Xeon).", "HSE06 band edges of a bulk crystal in our DFT code (8 atoms): 14 s on 16 vCPUs (Intel Xeon).", "r²SCAN+rVV10 relaxation of a slab in our DFT code, 3 runs (36 to 76 atoms): 24 to 821 s each on 16 vCPUs (AMD EPYC, Intel Xeon).", "r²SCAN+rVV10 single point of a slab in our DFT code (76 atoms): 188 s on 60 vCPUs (AMD EPYC).", "r²SCAN+rVV10 single point of a slab in our DFT code, 2 runs (36 to 40 atoms): 52 to 174 s each on 16 vCPUs (AMD EPYC, Intel Xeon)."]}